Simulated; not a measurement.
{"what": "the Ga 2p and O 1s XPS lines at a defect", "defect": "a vacancy of N", "place": "3.4 Å into the GaN from interface 2, GaN(1-100) under SiO₂", "stack": "SiO₂ on GaN(1-100)", "series": ["XPS lines: the N vacancy in a stack of SiO₂ on GaN(1-100), by its depth at interface 2, GaN(1-100) under SiO₂"], "model": "The clean cell has 269 atoms and is 12.7 × 10.4 Å in the plane. It repeats 13 Å of GaN and 12 Å of amorphous SiO₂, with no vacuum. In the plane the GaN has r²SCAN's lattice constant (a = 3.184 Å). The film is one small, fully bonded network of about 2.2 g/cm³, which stands in for the glass. Each face has seven Ga–O and seven N–Si bonds to the film. The cell is one of 48 networks that were annealed by switching bonds under a model of springs, with four H atoms on chosen sorts of site. The learned potential PET-MAD relaxed the lowest, and r²SCAN chose among eight for a low energy, a clean gap, a small field in the channel and a usual density. The cell was aged until 47 anneals and pushes with PET-MAD proposed nothing that r²SCAN put 0.01 eV lower. r²SCAN then relaxed its atoms and its period. A real interface has many local structures, and this is only one.", "method": "XPS binding energies by ΔSCF in VASP 6.6.1, with plane waves to 420 eV and PAW potentials, in the screened hybrid HSE06, the meta-GGA r²SCAN and the GGA PBEsol, each self-consistent. A binding energy is the total energy with one core electron taken from one atom, less the ground state's, with the atoms held. The valence electrons relax about the hole. The hole is spherical and has no spin, and the other core electrons are frozen, so there are no multiplets, spin–orbit splittings, satellites or widths. The structures were relaxed beforehand in our DFT code's HSE06. The runs have the one k-point (¼, ¼, ¼). The electron leaves the cell, and the hole's periodic images are removed by this study's own solution of Komsa and Pasquarello's model, with the layers' calculated optical permittivities. That leaves a lone hole at its nearest interface, with the thick layer on each side going on for ever, and with any layer of under 8.5 Å between them as it is. No layer has free carriers. The defect has the lowest form that a search found near its site, from starts that were built by rule or proposed by learned potentials. It's named as it was built, and its bonds show what it became. Only a few of the added and near atoms have a hole. Most near ones were picked for a bond to an added atom or for the largest change of their potential in our DFT code, so they aren't typical. Each charge has the spin that a search for lower electronic states found in our DFT code, and keeps it with the hole. Of the charges that stayed at the defect, those given are up to three that HSE06 has lowest as the Fermi level crosses the gap of GaN, with the one at its top, and the neutral one of a bare O vacancy. None under −4 was tried, and those over +4 only for some impurities and added protons. The defect's own images are removed by that model too, with static permittivities, and its cell is lined up with the clean stack at the far atoms. The PAW files are Ga_d, H, N, O and Si_GW. VASP's warning from BRMIX comes once, as a charged cell's run starts from neutral atoms' densities, and is harmless there. Where mixing didn't settle, a run went on by direct minimisation, and any error from FEXCP is that first try's.", "known_errors": "Against measurements, this study's HSE06 values (r²SCAN's at metals) were off on average by 0.32 eV (28.4%) in 55 shifts of atoms at interfaces or defects (with the right sign in 50 of the 51 of 0.3 eV or more), 0.33 eV (12.1%) in 16 shifts between layers (with the right sign in 16 of the 16 of 0.3 eV or more) and 0.42 eV (42% of a typical shift of 1 eV) in 38 lines counted from another element's or from a metal's Fermi level. Our marks are 25% with nine right signs in ten for each of the first two groups, and 0.5 eV for the third. By those, the first misses. Without GeO₂'s values, whose miss led us to change Ge's PAW file, the first group was 0.29 eV (26.6%) off, and the first misses. 49 more measured values have no calculated one. A measured peak's assignment to a bonding is itself often inferred, and some were measured on another shell, as Ga's and Ge's 3d. Of the shifts in the first two groups, Ga's 6 were 0.39 eV (55%) off, too small; O's 12 were 0.50 eV (32.1%) off. As a test of the frozen core, HSE06's shifts between gas molecules were set against all-electron ΔSCF in PySCF: Ga 2p was, on average over 2 shifts, 0.08 eV (5%) too large; O 1s was, on average over 15 shifts, 0.02 eV (1%) off. In r²SCAN, a cell of twice the area moved six shifts in three clean stacks by up to 0.04 eV (4% of a shift of 1 eV), and a 4 × 4 mesh of k-points by up to 0.01. A shift between two layers includes this model's interface dipole. Its error can only be judged from the band offsets, which have the functional's own error too. Over this study's defects the size checks average 0.02, 0.03 and 0.07 eV at charges 0, ±1 and ±2 (about 9, 3 and 6% of the initial-state changes), though far-reaching forms have none. At ±3 and ±4, where few have one, the correction for the defect's images averages 0.4 eV (25%). No higher charge has one, so those are the least sure. ", "notes": ["No value is given where the hole pulls an empty level under the filled ones, and draws electrons into it, which sudden photoemission need not do. That is so in r²SCAN and PBEsol for Ga61 in charge +3, and in PBEsol for Ga49 in charge +3.", "No value is given where the far atoms' levels don't move as a lone hole would move them, so that its images can't be removed. That is so in r²SCAN for Ga49 in charge +3."], "conventions": "A shift is positive where the binding energy is higher, and counts from a layer's mean line in the clean stack: Ga 2p from that of the GaN and O 1s from that of the amorphous SiO₂. A mean line is that of the layer's regular inner atoms, with their mean initial state and the mean screening of up to three of them. A shift's initial-state part is that of the core's Kohn–Sham level in the ground state, and its final-state part is the rest, which comes from how the hole is screened. Each binding energy is calculated as a difference from the same line in a gas, and put on an absolute scale by the measured O 1s at 539.9 eV in H₂O (as given in Huang, J. Chem. Theory Comput., 20, 7990, 2024). A shift uses no measured value. The valence edge of GaN is its bulk's, at the layer's middle in the clean stack, in each functional's own bands, and a crystal's includes spin–orbit coupling. Its distance from this cell's last filled level is our DFT code's, with r²SCAN's for PBEsol. A measurement from the Fermi level is higher by that level's height over the edge. An IAO charge is an atom's charge in our DFT code's intrinsic atomic orbitals, in HSE06, without the hole. Atoms keep their numbers in the clean stack. A depth counts from the plane that divides two layers, which an interface's own atoms can lie on either side of. Both interfaces are GaN(1-100) under SiO₂. Added atoms follow the last. A change is an atom's binding energy with the defect, less its own in the clean stack. Places in Å count from the defect's centre, with z across the layers. A size check is what a cell of twice the area, relaxed again, would add to a line's initial-state part, going by the potential at that atom in our DFT code's HSE06. The values don't include it.", "mean_lines_of_the_clean_stack": [{"line": "Ga 2p", "layer": "GaN", "inner_atoms": 48, "of_which_a_hole_counts_in_the_mean": 1, "shift_eV": "the zero", "Ga 2p binding energy from the valence edge of GaN, less that of gaseous GaCl₃ from the vacuum, eV": {"HSE06": -11.11, "r²SCAN": -10.53, "PBEsol": -10.19}, "standard_deviation_of_their_initial_state_shifts_in_PBEsol_eV": 0.05, "slope_of_the_layer's_initial_state_shifts_along_z_in_PBEsol_eV_per_nm": 0.0, "part of the line that is screening by the other layers, in the continuum model, eV": 0.05}, {"line": "O 1s", "layer": "amorphous SiO₂", "inner_atoms": 36, "of_which_a_hole_counts_in_the_mean": 3, "shift_eV": "the zero", "O 1s binding energy from the valence edge of GaN, eV": {"HSE06": 529.73, "r²SCAN": 530.36, "PBEsol": 530.69}, "standard_deviation_of_their_initial_state_shifts_in_PBEsol_eV": 0.16, "slope_of_the_layer's_initial_state_shifts_along_z_in_PBEsol_eV_per_nm": 0.37, "part of the line that is screening by the other layers, in the continuum model, eV": -0.13}], "the_same_atoms_in_the_clean_stack": [{"atom": "Ga61", "place": "4.4 Å into the GaN from interface 2", "bonds_angstrom": {"N48": 1.941, "N80": 1.946, "N62": 1.958, "N39": 1.96}, "iao_charge": 0.85, "Ga 2p shift, eV": {"HSE06": 0.06, "r²SCAN": 0.06, "PBEsol": 0.05}, "parts_of_PBEsol's_shift_eV": {"initial_state": 0.03, "final_state": 0.02}}, {"atom": "O248", "place": "0.9 Å into the amorphous SiO₂ from interface 2", "bonds_angstrom": {"Si175": 1.601, "Ga13": 1.835}, "bond_angles_degrees": [127], "iao_charge": -0.85, "O 1s shift, eV": {"HSE06": -1.24, "r²SCAN": -1.26, "PBEsol": -1.25}, "parts_of_PBEsol's_shift_eV": {"initial_state": -0.15, "final_state": -1.1}}, {"atom": "Ga49", "place": "4.4 Å into the GaN from interface 2", "bonds_angstrom": {"N40": 1.94, "N71": 1.95, "N50": 1.957, "N39": 1.959}, "iao_charge": 0.85, "Ga 2p shift, eV": {"HSE06": 0.06, "r²SCAN": 0.06, "PBEsol": 0.06}, "parts_of_PBEsol's_shift_eV": {"initial_state": 0.04, "final_state": 0.02}}], "with_the_defect": [{"charge": "+3", "net_spin_moment_mu_B": 0, "Fermi levels at which our DFT code's HSE06 has it lowest of the charges that stayed at the defect, in eV over the valence edge of GaN where that layer comes nearest, in a gap of 3.21 eV": [0.0, 0.56], "place": "3.4 Å into the GaN from interface 2", "new_bonds_angstrom": {"Ga17–O248": 2.19}, "atoms_with_a_hole": [{"atom": "Ga61", "which": "2.4 Å from the defect's centre", "place": "4.6 Å into the GaN from interface 2", "bonds_angstrom": {"N80": 1.85, "N48": 1.865, "N62": 1.879}, "bond_angles_degrees": [118, 119, 119], "iao_charge": 0.89, "Ga 2p shift, eV": {"HSE06": 2.16}, "change_eV": {"HSE06": 2.1}, "size_check_eV": -0.01}, {"atom": "O248", "which": "4.8 Å from the defect's centre", "place": "0.8 Å into the amorphous SiO₂ from interface 2", "bonds_angstrom": {"Si175": 1.65, "Ga13": 1.91, "Ga17": 2.187}, "bond_angles_degrees": [85, 88, 131], "iao_charge": -0.8, "O 1s shift, eV": {"HSE06": 0.72, "r²SCAN": 0.62, "PBEsol": 0.56}, "parts_of_PBEsol's_shift_eV": {"initial_state": 2.07, "final_state": -1.51}, "change_eV": {"HSE06": 1.96, "r²SCAN": 1.88, "PBEsol": 1.81}, "parts_of_PBEsol's_change_eV": {"initial_state": 2.22, "final_state": -0.41}, "size_check_eV": -0.11}, {"atom": "Ga49", "which": "2.4 Å from the defect's centre", "place": "4.6 Å into the GaN from interface 2", "bonds_angstrom": {"N71": 1.855, "N40": 1.866, "N50": 1.876}, "bond_angles_degrees": [117, 119, 120], "iao_charge": 0.89, "Ga 2p shift, eV": {"HSE06": 2.16}, "change_eV": {"HSE06": 2.1}, "size_check_eV": -0.01}], "near_atoms_angstrom": {"Ga61": [-1.9, 0.77, 1.24], "Ga49": [1.91, 0.81, 1.22], "Ga37": [0.01, -2.44, 0.04], "Ga17": [-0.06, 0.92, -2.69], "N40": [3.16, 0.04, 0.08], "N20": [0.03, -2.59, -1.81], "N48": [-3.17, -0.03, 0.12], "N52": [1.58, -2.58, 1.04], "N62": [-1.56, 2.61, 1.03], "Ga33": [0.0, 3.21, 0.01], "N64": [-1.58, -2.6, 1.02], "N18": [0.01, 2.64, -1.85], "N50": [1.58, 2.65, 1.0], "N16": [-1.71, -0.14, -2.77], "N71": [1.57, 0.01, 2.86], "N80": [-1.57, -0.01, 2.88], "N4": [1.68, 0.1, -2.9], "O248": [-1.35, 1.9, -4.16]}, "PBEsol's initial-state changes of the near atoms' lines, with no hole, eV": {"Ga61 2p": 2.08, "Ga49 2p": 2.07, "Ga37 2p": 1.94, "Ga17 2p": 1.8, "N40 1s": 1.5, "N20 1s": 1.39, "N48 1s": 1.49, "N52 1s": 1.36, "N62 1s": 1.51, "Ga33 2p": 1.35, "N64 1s": 1.37, "N18 1s": 1.34, "N50 1s": 1.47, "N16 1s": 1.3, "N71 1s": 1.44, "N80 1s": 1.43, "N4 1s": 1.4}}, {"charge": "+1", "net_spin_moment_mu_B": 0, "Fermi levels at which our DFT code's HSE06 has it lowest of the charges that stayed at the defect, in eV over the valence edge of GaN where that layer comes nearest, in a gap of 3.21 eV": [0.56, 2.94], "place": "3.4 Å into the GaN from interface 2", "atoms_with_a_hole": [{"atom": "Ga61", "which": "1.9 Å from the defect's centre", "place": "4.4 Å into the GaN from interface 2", "bonds_angstrom": {"N80": 1.929, "N48": 1.946, "N62": 1.958}, "bond_angles_degrees": [108, 108, 109], "iao_charge": 0.65, "Ga 2p shift, eV": {"HSE06": 0.56, "r²SCAN": 0.5, "PBEsol": 0.48}, "parts_of_PBEsol's_shift_eV": {"initial_state": 0.87, "final_state": -0.39}, "change_eV": {"HSE06": 0.5, "r²SCAN": 0.44, "PBEsol": 0.43}, "parts_of_PBEsol's_change_eV": {"initial_state": 0.84, "final_state": -0.41}, "size_check_eV": -0.01}, {"atom": "O248", "which": "5.0 Å from the defect's centre", "place": "0.9 Å into the amorphous SiO₂ from interface 2", "bonds_angstrom": {"Si175": 1.605, "Ga13": 1.844}, "bond_angles_degrees": [130], "iao_charge": -0.85, "O 1s shift, eV": {"HSE06": -0.65, "r²SCAN": -0.7, "PBEsol": -0.72}, "parts_of_PBEsol's_shift_eV": {"initial_state": 0.51, "final_state": -1.23}, "change_eV": {"HSE06": 0.58, "r²SCAN": 0.56, "PBEsol": 0.53}, "parts_of_PBEsol's_change_eV": {"initial_state": 0.66, "final_state": -0.13}, "size_check_eV": -0.01}, {"atom": "Ga49", "which": "1.9 Å from the defect's centre", "place": "4.4 Å into the GaN from interface 2", "bonds_angstrom": {"N71": 1.932, "N40": 1.945, "N50": 1.956}, "bond_angles_degrees": [107, 109, 110], "iao_charge": 0.65, "Ga 2p shift, eV": {"HSE06": 0.58, "r²SCAN": 0.51, "PBEsol": 0.5}, "parts_of_PBEsol's_shift_eV": {"initial_state": 0.89, "final_state": -0.39}, "change_eV": {"HSE06": 0.51, "r²SCAN": 0.45, "PBEsol": 0.45}, "parts_of_PBEsol's_change_eV": {"initial_state": 0.85, "final_state": -0.4}, "size_check_eV": -0.02}], "near_atoms_angstrom": {"Ga61": [-1.52, 0.6, 1.04], "Ga49": [1.52, 0.63, 1.03], "Ga37": [0.0, -1.97, 0.09], "Ga17": [-0.02, 0.75, -2.24], "N20": [0.02, -2.54, -1.76], "N40": [3.13, 0.02, 0.12], "N48": [-3.13, -0.04, 0.15], "N62": [-1.55, 2.56, 1.02], "N50": [1.55, 2.58, 0.99], "N18": [-0.01, 2.6, -1.83], "N52": [1.56, -2.58, 1.04], "N64": [-1.57, -2.59, 1.02], "Ga33": [-0.02, 3.22, 0.04], "N16": [-1.68, -0.08, -2.75], "N71": [1.57, -0.01, 2.85], "N80": [-1.57, -0.02, 2.86], "N4": [1.68, 0.08, -2.82], "O248": [-1.64, 2.07, -4.27]}, "PBEsol's initial-state changes of the near atoms' lines, with no hole, eV": {"Ga61 2p": 0.84, "Ga49 2p": 0.85, "Ga37 2p": 0.94, "Ga17 2p": 1.23, "N20 1s": 0.62, "N40 1s": 0.54, "N48 1s": 0.53, "N62 1s": 0.5, "N50 1s": 0.5, "N18 1s": 0.71, "N52 1s": 0.5, "N64 1s": 0.49, "Ga33 2p": 0.45, "N16 1s": 0.73, "N71 1s": 0.4, "N80 1s": 0.39, "N4 1s": 0.72}}, {"charge": "−1", "net_spin_moment_mu_B": 0, "Fermi levels at which our DFT code's HSE06 has it lowest of the charges that stayed at the defect, in eV over the valence edge of GaN where that layer comes nearest, in a gap of 3.21 eV": [3.07, 3.21], "place": "3.4 Å into the GaN from interface 2", "new_bonds_angstrom": {"Ga17–Ga37": 2.74, "Ga49–Ga61": 2.65}, "atoms_with_a_hole": [{"atom": "Ga61", "which": "1.9 Å from the defect's centre", "place": "4.5 Å into the GaN from interface 2", "bonds_angstrom": {"N80": 1.97, "N62": 1.981, "N48": 2.074, "Ga49": 2.648}, "iao_charge": 0.54, "Ga 2p shift, eV": {"HSE06": -0.91, "r²SCAN": -0.9, "PBEsol": -0.84}, "parts_of_PBEsol's_shift_eV": {"initial_state": -0.41, "final_state": -0.43}, "change_eV": {"HSE06": -0.97, "r²SCAN": -0.95, "PBEsol": -0.89}, "parts_of_PBEsol's_change_eV": {"initial_state": -0.44, "final_state": -0.45}, "size_check_eV": -0.01}, {"atom": "O248", "which": "5.1 Å from the defect's centre", "place": "0.9 Å into the amorphous SiO₂ from interface 2", "bonds_angstrom": {"Si175": 1.603, "Ga13": 1.835}, "bond_angles_degrees": [126], "iao_charge": -0.86, "O 1s shift, eV": {"HSE06": -1.71, "r²SCAN": -1.73, "PBEsol": -1.7}, "parts_of_PBEsol's_shift_eV": {"initial_state": -0.59, "final_state": -1.11}, "change_eV": {"HSE06": -0.48, "r²SCAN": -0.47, "PBEsol": -0.45}, "parts_of_PBEsol's_change_eV": {"initial_state": -0.44, "final_state": -0.01}, "size_check_eV": 0.02}, {"atom": "Ga49", "which": "1.9 Å from the defect's centre", "place": "4.5 Å into the GaN from interface 2", "bonds_angstrom": {"N71": 1.974, "N50": 1.983, "N40": 2.074, "Ga61": 2.648}, "iao_charge": 0.54, "Ga 2p shift, eV": {"HSE06": -0.89, "r²SCAN": -0.88, "PBEsol": -0.83}, "parts_of_PBEsol's_shift_eV": {"initial_state": -0.4, "final_state": -0.43}, "change_eV": {"HSE06": -0.96, "r²SCAN": -0.94, "PBEsol": -0.89}, "parts_of_PBEsol's_change_eV": {"initial_state": -0.43, "final_state": -0.46}, "size_check_eV": -0.01}], "near_atoms_angstrom": {"Ga37": [0.01, -1.84, -0.17], "Ga17": [0.01, 0.35, -1.82], "Ga49": [1.32, 0.69, 1.13], "Ga61": [-1.33, 0.68, 1.14], "N18": [-0.02, 2.42, -1.74], "N40": [3.05, 0.04, 0.18], "N48": [-3.05, -0.01, 0.2], "N52": [1.51, -2.54, 1.0], "N64": [-1.51, -2.55, 0.98], "Ga33": [-0.02, 3.2, 0.06], "N62": [-1.58, 2.64, 1.07], "N50": [1.58, 2.66, 1.04], "N16": [-1.72, -0.15, -2.79], "N4": [1.72, 0.0, -2.83], "N20": [0.03, -2.73, -1.91], "N71": [1.6, 0.01, 2.96], "N80": [-1.6, 0.0, 2.97], "O248": [-1.71, 2.05, -4.3]}, "PBEsol's initial-state changes of the near atoms' lines, with no hole, eV": {"Ga37 2p": -0.3, "Ga17 2p": -0.53, "Ga49 2p": -0.43, "Ga61 2p": -0.44, "N18 1s": -0.26, "N40 1s": -0.27, "N48 1s": -0.27, "N52 1s": -0.29, "N64 1s": -0.3, "Ga33 2p": -0.44, "N62 1s": -0.55, "N50 1s": -0.54, "N16 1s": -0.66, "N4 1s": -0.67, "N20 1s": -0.69, "N71 1s": -0.6, "N80 1s": -0.6}}], "agreement_of_the_functionals_on_the_changes": {"margin": 0.1, "all methods": {"on_each_atom's_sign": {"agree": 7, "disagree": 0}, "on_each_pair's_order": {"agree": 17, "disagree": 0, "too_close_to_tell": 4}}, "r²SCAN against HSE06": {"on_each_atom's_sign": {"agree": 7, "disagree": 0}, "on_each_pair's_order": {"agree": 17, "disagree": 0, "too_close_to_tell": 4}, "mean_difference": -0.0243, "mean_absolute_difference_as_percent_of_the_mean_size": 4.5, "mean_absolute_difference_in_changes_between_atoms_as_percent_of_their_mean_size": 4.1}, "PBEsol against HSE06": {"on_each_atom's_sign": {"agree": 7, "disagree": 0}, "on_each_pair's_order": {"agree": 17, "disagree": 0, "too_close_to_tell": 4}, "mean_difference": -0.0214, "mean_absolute_difference_as_percent_of_the_mean_size": 8.6, "mean_absolute_difference_in_changes_between_atoms_as_percent_of_their_mean_size": 8.2}}, "median minutes for one hole on 32 CPUs, with each functional starting from the last one's orbitals": {"PBEsol": 7.4, "r²SCAN": 8.2, "HSE06": 61.8}, "run_times": ["single points of the ground state in VASP, in PBEsol, then r²SCAN, then HSE06, 4 runs (268 to 269 atoms): 4,756 to 7,377 s each on 32 vCPUs (AMD EPYC).", "single points with a core hole in VASP, in PBEsol, then r²SCAN, then HSE06, 16 runs (268 to 269 atoms): 3,534 to 6,297 s each on 32 vCPUs (AMD EPYC, Intel Xeon).", "single points with a core hole in VASP, in PBEsol, then r²SCAN, 3 runs (268 atoms): 696 to 1,297 s each on 32 vCPUs (AMD EPYC, Intel Xeon).", "single points with a core hole and no empty bands in VASP, from PBEsol's ground state, in PBEsol, then r²SCAN (268 atoms): 1,816 s on 32 vCPUs (AMD EPYC).", "single points with a core hole and no empty bands in VASP, from PBEsol's ground state, in PBEsol (268 atoms): 1,226 s on 32 vCPUs (AMD EPYC)."]}